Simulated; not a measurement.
{"formula": "CsBa2Ta3O10", "space_group": "P4/mmm", "property": "point defect", "of": {"defect": "La on Ba's site"}, "method": {"name": "r²SCAN supercell at one k-point, searched from several starting structures in PBEsol, relaxed in VASP, given its energies by single points in our DFT code, corrected for its size, and set against HSE06's band edges", "program": "VASP 6.6.1 for the supercells' structures, with our DFT code for their energies, our DFT code for the band edges and the permittivity, and pydefect 0.10.1 for the correction", "known_error": "Twenty donors' levels were 0.15 eV from measured ones on average, but the seven deeper than 0.1 eV were 0.4 off and the worst 1.4; formation energies were 0.5 eV off for Schottky and Frenkel pairs, nearly all in halides, and a like calculation of neutral oxygen vacancies was 0.8 eV off. All those tests but the oxygen vacancies' had VASP's energies for the supercells, and not our DFT code's. The cells weren't relaxed again in our DFT code, which would usually change the energies only slightly."}, "notes": ["Charges from +1 to −1 were calculated, in a supercell of 128 atoms whose images lie 11.2 Å apart. There, at one mean-value k-point, away from Γ, VASP relaxed ten defect structures with PBEsol, and then, with r²SCAN, the best at each charge that the defect held. A relaxation stops, often at its first step in the second functional, once it is predicted to gain under 4 meV more in the first or 8 meV in the second, and that gain is counted. One that runs out of steps may have up to 50 meV left. The size correction (after Kumagai and Oba) uses a static permittivity of 15 to 35 by axis.", "O₂ is taken as no richer than at 1000 K and 1 bar, and all else is at 0 K.", "Only the nearest neighbours are listed, so longer bonds may be left out. In such a compound of Ta, HSE06's gap may be too wide as well as too narrow, and the levels' depths err with it. The edges' error also passes into the formation energies of charged states, and of those with a shallow or localised carrier.", "The remaining notes are on the crystal's structure and ground state.", "The gap in r²SCAN is typically 20 to 30% too narrow, by our tests."], "caution": "Some of these results are doubtful; see the notes after them.", "structure": {"cell": {"a": 3.963, "c": 15.901}, "sites": [["Cs", "1a", 0, 0, 0], ["Ba", "2g", 0, 0, 0.3566], ["Ta", "1d", 0.5, 0.5, 0.5], ["Ta", "2h", 0.5, 0.5, 0.2109], ["O", "2e", 0, 0.5, 0.5], ["O", "2h", 0.5, 0.5, 0.1001], ["O", "2h", 0.5, 0.5, 0.376], ["O", "4i", 0, 0.5, 0.2357]], "relaxed_in": "r²SCAN", "starting_structure": "a calculated one, made by putting other elements into a structure from the Materials Project or the Crystallography Open Database and relaxing it with the learned potential PET-OMat"}, "values": {"host_band_gap_eV": 3.38, "stable_charges": [1, 0], "further_charges_may_be_stable": true, "transition_levels": [{"charges": "+1/0", "above_valence_band_eV": 3.37, "below_conduction_band_eV": 0.01, "kind": "shallow donor"}], "formation_energy_with_fermi_level_at_valence_band_top_eV": {"+1": -3.81, "0": -0.44}, "formation_energy_with_fermi_level_in_mid_gap_eV": -2.12, "growth_for_these_energies": {"favours_the_defect": "most", "chemical_potentials_from_elements_at_0_K_eV": {"La": -2.84, "Ba": -2.23}, "in_equilibrium_with": ["elemental Ta", "solid Cs₂BaTa₂O₇ from Alexandria", "solid Cs₈Ta₆O₁₉ from the Materials Project", "solid LaTaO₄ from the Materials Project"]}}, "ground_state": {"method": "r²SCAN", "program": "our DFT code", "energy_above_hull_meV_per_atom": 0, "magnetic_order": "none"}, "notes_on_the_results": {"notes": ["Its formation energy is below zero at every Fermi level, so either the crystal takes up this defect in bulk, or a competing phase that would limit it isn't listed.", "Aligned by the mean electrostatic potential, HSE06's valence-band top lies 0.73 eV below r²SCAN's, and its conduction-band bottom 0.22 eV above r²SCAN's, whose gap is 2.43 eV with the supercell's settings. These values leave out spin–orbit coupling, which hardly changes the ground state's gap. Unless it is said below, a deep level stays put while those edges move, so its depth changes by that edge's shift.", "The formation energies and levels are from single points in our DFT code with r²SCAN, at the same k-point, on the structures that VASP relaxed: the perfect cell's and the defect's at charges of +1, 0 and −1. The elements' energies are our DFT code's too, as the chemical potentials are. The structures, the spins, the orbitals that decide which states count and the band masses are VASP's. So are r²SCAN's own gap and band edges above.", "The level (+1/0) is shallow: no deeper state of its electron was found by a search that began in PBEsol, and a hydrogen-like model with a calculated band mass of 0.44 free-electron masses binds it by under 0.01 eV.", "At a charge of +1, it has 12 O at 2.53 to 3.17 Å, where Ba had 12 O at 2.76 to 3.02 Å.", "Where La has a partly filled d or f shell, its levels are less sure, since r²SCAN misplaces such a shell. At a charge of −1 the extra electrons spread widely from each of the search's usual starting structures that settled in PBEsol, whose conduction band lies too low. So four distorted starting structures were relaxed again at a k-point where that band lies 1.02 eV higher. None gave a settled structure with those electrons localised in the gap. A DX centre isn't ruled out.", "With the Fermi level at the valence-band top, the formation energy is 4.04 eV at a charge of −1. By these runs that charge is never stable, and in a larger cell the defect may not keep it."]}, "run_times": {"this_property": ["Our DFT code, HSE06 single point with band energies (16 atoms, 36 k-points, bands at 3 k-points): 77 s on 16 vCPUs (Intel Xeon).", "Our DFT code, r²SCAN single point with band energies (16 atoms, 98 k-points, bands at 4 k-points): 19 s on 4 vCPUs (Intel Xeon).", "Our DFT code, r²SCAN DFPT Γ-point phonons, permittivity and Born charges with their ground state (16 atoms, 64 k-points, further k-points of its own for the field's response): 50 s on 16 vCPUs (Intel Xeon).", "pydefect, finite-size charge corrections, 11 runs: 2 to 5 s each on 4 vCPUs, summing to 38 s.", "Our DFT code, r²SCAN single point, 4 runs (128 atoms, 1 k-point): from 83 s (charged cell) to 5.5 min (spin-polarised) on 4 vCPUs (Intel Xeon), summing to 13 min.", "Its runs, timed or not, include those on the perfect crystal, and any on an element, but not those behind its hull of competing phases."]}}